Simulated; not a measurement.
{"formula": "C11H8Cl2N2OZn", "space_group": "C2/c", "property": "relaxed structure and formation energy", "method": {"name": "r²SCAN+rVV10", "program": "dft", "known_error": "On molecular and organic crystals with hydrogen in our tests, none with a Hubbard U, it put 14 formation energies 0.1 eV per atom below their measured enthalpies, and made volumes 5% too small, on average. Its competing phases and elements may have used one too. Put on one zero, their energies agreed within 0.13 meV per atom in nine of ten, but about one magnetic run in fifty ended in another state."}, "notes": ["The hull is built from a list of measured and predicted phases of these elements, in the same method. Most of those were relaxed by a learned potential and then loosely by DFT, which in a few left the potential's cell as it was.", "The formation energy leaves out zero-point energy, which matters with so much hydrogen.", "An organic compound can lie far above the hull and still keep, since its bonds change only over high barriers.", "The groups are judged by their atoms' distances, and leave out bonds to metals.", "A label such as H1 counts that element's sites, in the structure's order.", "The formation energy is relative to N₂ molecules, H₂ molecules, hcp Zn, graphite, O₂ molecules and Cl₂ molecules.", "Our list of phases has no other structure of this formula, so none was compared.", "The gap in r²SCAN+rVV10 is typically 20 to 30% too narrow, by our tests."], "values": {"formation_energy_eV_per_atom": -0.225, "energy_above_hull_meV_per_atom": 247, "cohesive_energy_eV_per_atom": 5.03, "band_gap_eV": 3.0, "gap_is_direct": true, "least_direct_gap_eV": 3.0, "density_g_per_cm3": 1.85, "volume_Å3_per_atom": 11.49, "magnetic_order": "none", "covalent_groups_of_non_metals_per_formula_unit": {"C11H8N2O": 1}, "dimensions_of_bonding": 1, "is_polar": false, "nearest_neighbours_Å": {"H–C": 1.08, "C–O": 1.22, "N–C": 1.34, "C–C": 1.38, "N–Zn": 2.04, "Zn–Cl": 2.21}, "neighbours": {"N": "2 C at 1.34 Å (119° apart) and 1 Zn at 2.04 Å", "H1, H2, H3 and H4": "1 C at 1.08 to 1.09 Å", "Zn": "2 N at 2.04 Å and 2 Cl at 2.21 Å [ZnN₂Cl₂ tetrahedron, angles 97 to 122°]", "C1": "1 O at 1.22 Å and 2 C at 1.49 Å", "C2 and C5": "1 H at 1.08 to 1.09 Å, 1 N at 1.34 Å and 1 C at 1.39 Å (N–C–C 122°)", "C3": "3 C (1 at 1.39, 1 at 1.40 and 1 at 1.49 Å)", "C4 and C6": "1 H at 1.08 Å and 2 C at 1.38 to 1.40 Å (C–C–C 119°)", "O": "1 C at 1.22 Å", "Cl": "1 Zn at 2.21 Å"}, "lowest_mixture_of_other_formulas": [{"formula": "NH4Cl", "space_group": "P-43m", "share_of_atoms": 0.48, "formation_energy_eV_per_atom": -0.706, "structure_is_from": "the Materials Project"}, {"formula": "C", "share_of_atoms": 0.44}, {"formula": "ZnO", "space_group": "P6_3mc", "share_of_atoms": 0.08, "formation_energy_eV_per_atom": -1.665, "structure_is_from": "the Materials Project"}], "energy_above_that_mixture_meV_per_atom": 247}, "structure": {"cell": {"a": 9.552, "b": 15.36, "c": 7.836, "beta": 92.56}, "sites": [["N", "8f", 0.1002, 0.2081, 0.1022], ["H", "8f", 0.067, 0.2016, 0.5738], ["H", "8f", 0.1172, 0.4222, 0.8694], ["H", "8f", 0.2288, 0.2955, 0.7283], ["H", "8f", 0.2524, 0.0069, 0.884], ["Zn", "4e", 0, 0.296, 0.25], ["C", "4e", 0, 0.9473, 0.25], ["C", "8f", 0.0332, 0.1729, 0.965], ["C", "8f", 0.0849, 0.1002, 0.8836], ["C", "8f", 0.212, 0.0645, 0.9442], ["C", "8f", 0.2227, 0.1741, 0.159], ["C", "8f", 0.2169, 0.3969, 0.9182], ["O", "4e", 0, 0.0266, 0.25], ["Cl", "8f", 0.1498, 0.3658, 0.4244]], "relaxed_in": "r²SCAN+rVV10", "before_relaxation": {"source": "a measured one from the Crystallography Open Database", "space_group": "C2/c", "cell": {"a": 9.927, "b": 15.572, "c": 7.896, "beta": 93.88}, "sites": [["N", "8f", 0.0961, 0.2084, 0.1034], ["H", "8f", 0.0503, 0.1955, 0.5758], ["H", "8f", 0.1416, 0.4138, 0.8754], ["H", "8f", 0.2379, 0.2989, 0.7465], ["H", "8f", 0.2422, 0.0203, 0.8966], ["Zn", "4e", 0, 0.2965, 0.25], ["C", "4e", 0, 0.9456, 0.25], ["C", "8f", 0.0315, 0.1722, 0.9663], ["C", "8f", 0.082, 0.1016, 0.8857], ["C", "8f", 0.2061, 0.0682, 0.9475], ["C", "8f", 0.2163, 0.1759, 0.1597], ["C", "8f", 0.2257, 0.3934, 0.9162], ["O", "4e", 0, 0.0238, 0.25], ["Cl", "8f", 0.1473, 0.3651, 0.4239]]}}, "measured": ["Measured at an unlisted temperature: a = 9.927 Å, b = 15.572 Å, c = 7.896 Å and β = 93.88° (Zhang, Acta Crystallographica E, 2011; COD 2233065). The relaxed volume is 5.7% smaller. In the measured cell, the relaxed fractional coordinates put every atom but H within 0.11 Å of its measured place, and every H within 0.28 Å. A measured place of H is often rough, above all where it was found with X-rays, which hardly see H and put it too near the atom that it is bonded to."], "notes_on_the_results": {"notes": ["DFT reaches this structure both by itself and after a learned potential has taken the relaxation's first steps. No distortion of lower symmetry was looked for, except any that an order of spins or orbitals brings, so the crystal may be unstable against one.", "Its volume ends 6% smaller than in the measured structure from which it began. The calculation leaves out thermal and zero-point expansion.", "The strongest bonds, judged by their lengths, form chains, and the shortest contact between those is H–H at 2.40 Å. Between atoms other than H it is N–O at 3.18 Å.", "No moments survive from a start with parallel spins.", "The band gap is direct, at Γ."]}, "run_times": {"relaxation_and_ground_state": ["The learned potential PET-MAD, first guess at the structure, which DFT may not use (50 atoms): 27 s on 4 vCPUs (Intel Xeon).", "r²SCAN+rVV10 single point, 2 runs (50 atoms, 16 k-points, spin-polarised): 12 to 13 s each on 16 vCPUs (AMD EPYC).", "r²SCAN+rVV10 relaxation, 4 runs (50 atoms): from 13 s (12 k-points, 5 steps) to 27 s (16 k-points, 12 steps) on 16 vCPUs (AMD EPYC), summing to 73 s.", "r²SCAN+rVV10 single point with band energies, 2 runs (50 atoms, 3×3×3 k-mesh): 10 s (bands at 5 k-points) and 20 s (bands at 60 k-points) on 16 vCPUs (AMD EPYC).", "Together these used 36 vCPU-minutes."]}}